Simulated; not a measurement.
{"formula": "RbTlHgBr4", "space_group": "P2_1/m", "property": "band gap", "method": {"name": "HSE06, without phonons or spin–orbit coupling, but for the values that name the coupling", "program": "dft", "known_error": "In our tests on 150 semiconductors to which it gave 1 to 4 eV, HSE06 missed the measured gap by 0.3 eV on average, and was up to about 1 eV too narrow in ionic ones."}, "notes": ["HSE06's band edges were sought on its k-mesh, at points where the ground state's bands lie at or near their edges, and where its own levels pointed to a narrower gap. So a place that symmetry doesn't fix is usually taken from those bands, and is only rough.", "The change that spin–orbit coupling makes to the gap is from HSE06 made self-consistent with it.", "In our tests on five halides of Tl or Pb, HSE06's gap with the coupling was 0.4 to 1.0 eV narrower than the measured one.", "Coordinates of k are in the reciprocal axes of the conventional cell."], "values": {"band_gap_eV": 3.56, "gap_type": "indirect", "valence_top_at": "near k = (0, 0.33, 0.33)", "conduction_bottom_at": "near k = (0.24, 0, −0.01)", "least_direct_gap_eV": 3.65, "least_direct_gap_at": "near k = (0.22, 0, −0.01)", "band_gap_with_spin_orbit_eV": 3.48, "gap_type_with_spin_orbit": "indirect, but nearly direct", "least_direct_gap_with_spin_orbit_eV": 3.5}, "structure": {"cell": {"a": 7.592, "b": 7.435, "c": 9.1, "beta": 108.61}, "sites": [["Rb", "2e", 0.221, 0.25, 0.055], ["Tl", "2e", 0.2506, 0.25, 0.5664], ["Hg", "2e", 0.7645, 0.25, 0.2104], ["Br", "2e", 0.5728, 0.25, 0.3993], ["Br", "2e", 0.5931, 0.25, 0.9098], ["Br", "4f", -0.0186, 0.0117, 0.7256]], "relaxed_in": "r²SCAN+rVV10", "starting_structure": "a calculated one from the Alexandria database"}, "ground_state": {"method": "r²SCAN+rVV10", "program": "dft", "energy_above_hull_meV_per_atom": 33, "band_gap_eV": 2.88, "band_gap_with_spin_orbit_eV": 2.79, "magnetic_order": "none"}, "run_times": {"this_property": ["HSE06 single point with band energies, 2 runs (14 atoms): 16 s (12 k-points, bands at 4 k-points) and 20 s (3×3×3 k-mesh, bands at 9 k-points) on 16 vCPUs (AMD EPYC).", "HSE06+SOC single point with band energies (14 atoms, 12 k-points, bands at 4 k-points): 1.9 min on 32 vCPUs (Intel Xeon).", "Together these used 71 vCPU-minutes."]}}